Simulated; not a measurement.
{"material": "KTaO₃/SrZrO₃ on KTaO₃(001)", "family": "junctions of perovskite oxides", "design": {"substrate": "KTaO3", "face": "001", "first": "KTaO3", "second": "SrZrO3"}, "junction": "KTaO₃/SrZrO₃ on KTaO₃(001)", "structure": "perovskite", "substrate": "KTaO₃", "face": "(001)", "method": {"program": "dft", "version": "0.2.0 for most permittivities and relaxations of superlattices", "settings": "PAW at 520 eV. Each layer is relaxed in r²SCAN as a strained bulk crystal. Its band edges are those of a dielectric-dependent hybrid, which is PBE0 with its share of exact exchange set once to the inverse of the layer's electronic permittivity in r²SCAN. r²SCAN adds the shifts from a finer k-mesh and from spin–orbit coupling. The potentials at the atoms of an r²SCAN superlattice line up the two layers, whose middles are held while the interfaces relax, and the barriers are the mean of its two interfaces'."}, "check_against_measurements": {"summary": "The barrier for holes was compared with five measured junctions (Schafranek et al., 2011; Treske et al., 2015; Baniecki et al., 2017; Kim et al., 2019; Hoffmann et al., 2026), which are too few for a verdict. Two of the five are photoemission values that their authors think 0.3 and 0.4 eV too small, and two more junctions were left out since laboratories disagree. Its mean error was 0.58 eV in a value, more than the measured values' mean size of 0.34 eV, and 0.43 eV in a change between two junctions, which beats predicting no change (0.73 eV) only through one of the five. Two barriers calculated as 1.1 eV were measured as 0.16 and 0.30 eV, and one calculated as −0.54 eV as 0.15 eV. HSE06, which hadn't been chosen beforehand, did better on the same five, with 0.37 eV in a value and 0.16 eV in a change. The barrier for electrons did worse than predicting no change, with a mean error of 1.2 eV on six junctions, whose values were derived from valence offsets and gaps, or from tunnelling fits that their authors call underestimates (Kim et al., 2017 and 2019; Cho et al., 2021). Alloys and the gaps are unchecked.", "properties": {"barrier for holes": {"bar": "missed, with too few cases, an error in a change of 0.43 eV, against a bar of 0.35 and 0.73 for predicting no change, and an error in a value of 0.58 eV, against a bar of 0.17", "least_change_taken_as_resolved": "0.75 eV"}}, "failed": {"barrier for electrons": "an error in a change of 0.83 eV, against a bar of 0.13 and 0.27 for predicting no change"}}, "warnings": "An alloy is one small ordered cell, the interfaces are undoped, and the atoms don't vibrate. Whether a layer could be grown, or would relax its strain, separate or take another structure, is untested. Each bulk layer keeps a centre of inversion, so a ferroelectric is calculated unpolarised. The superlattice's free planes can polarise. In five junctions with a titanate, barring their moves in the plane changed the r²SCAN line-up by up to 0.05 eV. Relaxed in the DFT code's r²SCAN, eleven alloys' lattice constants lay from 0.1% below to 0.8% above the interpolated ones, so an alloy's strains can be out by that much. Two B cations in equal amounts are in rock-salt order, whose gap may be far from a random alloy's. The layers share an AO plane at one interface and a BO₂ plane at the other, and the barriers are the mean of the two. Those planes leave no charge even where the cations' valences differ, so any electron gas is left out.", "definitions": "The barrier for electrons is the second layer's conduction edge less the first's, and that for holes is the first's valence edge less the second's. Of the four methods, the last is the result, and the only one that the check against measurements speaks of. The substrate only sets the lattice in the plane. Strain is positive under tension, against a lattice that in an alloy is interpolated linearly between calculated ones.", "barriers_from_the_first_layer_into_the_second_eV": {"r²SCAN": {"electrons": 1.67, "holes": -0.001}, "HSE06": {"electrons": 1.7, "holes": 0.067}, "dielectric-dependent hybrid": {"electrons": 1.784, "holes": 0.236}, "that hybrid with spin–orbit coupling": {"electrons": 1.91, "holes": 0.212}}, "calculated_alignment": "straddling (type I)", "layers": [{"material": "KTaO₃", "is_an_ordered_model_of_an_alloy": false, "strains_along_the_cell_vectors_in_the_plane_percent": [0.0, 0.0], "principal_strains_in_the_plane_percent": [0.0, 0.0], "strain_along_the_growth_percent": -0.0, "mean_bonds_A": {"Ta–O": 1.995}, "mean_B_O_B_angles_degrees": {"in the plane": 180.0, "across the plane": 180.0}, "electronic_permittivity_r2scan": 4.91, "share_of_exact_exchange": 0.204, "orbitals_of_the_edges_r2scan": {"valence": {"O 2p": 1.0}, "conduction": {"Ta 5d": 1.0}}, "gap_eV": {"r²SCAN": 2.626, "HSE06": 3.579, "dielectric-dependent hybrid": 3.922, "that hybrid with spin–orbit coupling": 3.775}, "structure_before_relaxing_A": {"symbols": ["O", "O", "O", "O", "O", "O", "O", "O", "O", "O", "O", "O", "Ta", "Ta", "Ta", "Ta", "K", "K", "K", "K"], "cell": [[5.643, 0.0, 0.0], [0.0, 5.643, 0.0], [0.0, 0.0, 7.98]], "positions": [[1.269675, 1.551825, -0.19951], [4.091175, 1.269675, 0.19951], [1.551825, 4.373325, -0.19951], [4.373325, 4.091175, 0.19951], [0.282136, 0.0, 1.995], [2.539364, 2.8215, 1.995], [1.269675, 1.551825, 4.18951], [4.091175, 1.269675, 3.79049], [1.551825, 4.373325, 4.18951], [4.373325, 4.091175, 3.79049], [-0.282136, 0.0, 5.985], [3.103636, 2.8215, 5.985], [0.0, 0.0, 0.0], [2.8215, 2.8215, 0.0], [0.0, 0.0, 3.99], [2.8215, 2.8215, 3.99], [2.8215, 0.0, 1.995], [0.0, 2.8215, 1.995], [2.8215, 0.0, 5.985], [0.0, 2.8215, 5.985]]}, "structure_after_relaxing_A": {"symbols": ["O", "O", "O", "O", "O", "O", "O", "O", "O", "O", "O", "O", "Ta", "Ta", "Ta", "Ta", "K", "K", "K", "K"], "cell": [[5.643, 0.0, 0.0], [0.0, 5.643, 0.0], [0.0, 0.0, 7.979833]], "positions": [[1.410542, 1.410984, 7.979311], [4.232042, 1.410516, 0.000522], [1.410958, 4.232484, 7.979311], [4.232458, 4.232016, 0.000522], [0.000791, -5.2e-05, 1.994958], [2.820709, 2.821448, 1.994958], [1.410542, 1.410984, 3.990439], [4.232042, 1.410516, 3.989395], [1.410958, 4.232484, 3.990439], [4.232458, 4.232016, 3.989395], [5.642209, 5.2e-05, 5.984875], [2.822291, 2.821552, 5.984875], [0.0, -0.0, 0.0], [2.8215, 2.8215, 0.0], [0.0, -0.0, 3.989917], [2.8215, 2.8215, 3.989917], [2.821659, -0.000217, 1.994958], [-0.000159, 2.821283, 1.994958], [2.821341, 0.000217, 5.984875], [0.000159, 2.821717, 5.984875]]}}, {"material": "SrZrO₃", "is_an_ordered_model_of_an_alloy": false, "strains_along_the_cell_vectors_in_the_plane_percent": [-2.91, -2.91], "principal_strains_in_the_plane_percent": [-2.91, -2.91], "strain_along_the_growth_percent": 2.93, "mean_bonds_A": {"Zr–O": 2.08}, "mean_B_O_B_angles_degrees": {"in the plane": 150.8, "across the plane": 175.5}, "electronic_permittivity_r2scan": 4.27, "share_of_exact_exchange": 0.234, "orbitals_of_the_edges_r2scan": {"valence": {"O 2p": 0.988, "Zr 4p": 0.011}, "conduction": {"O 2p": 0.037, "Zr 4d": 0.96}}, "gap_eV": {"r²SCAN": 4.294, "HSE06": 5.346, "dielectric-dependent hybrid": 5.942, "that hybrid with spin–orbit coupling": 5.897}, "structure_before_relaxing_A": {"symbols": ["O", "O", "O", "O", "O", "O", "O", "O", "O", "O", "O", "O", "Zr", "Zr", "Zr", "Zr", "Sr", "Sr", "Sr", "Sr"], "cell": [[5.643, 0.0, 0.0], [0.0, 5.643, 0.0], [0.0, 0.0, 8.366834]], "positions": [[1.269675, 1.551825, -0.209156], [4.091175, 1.269675, 0.209156], [1.551825, 4.373325, -0.209156], [4.373325, 4.091175, 0.209156], [0.28217, 0.0, 2.091708], [2.53933, 2.8215, 2.091708], [1.551825, 1.269675, 4.392573], [4.373325, 1.551825, 3.974261], [1.269675, 4.091175, 4.392573], [4.091175, 4.373325, 3.974261], [-0.28217, 0.0, 6.275125], [3.10367, 2.8215, 6.275125], [0.0, 0.0, 0.0], [2.8215, 2.8215, 0.0], [0.0, 0.0, 4.183417], [2.8215, 2.8215, 4.183417], [2.8215, 0.0, 2.091708], [0.0, 2.8215, 2.091708], [2.8215, 0.0, 6.275125], [0.0, 2.8215, 6.275125]]}, "structure_after_relaxing_A": {"symbols": ["O", "O", "O", "O", "O", "O", "O", "O", "O", "O", "O", "O", "Zr", "Zr", "Zr", "Zr", "Sr", "Sr", "Sr", "Sr"], "cell": [[5.643, 0.0, 0.0], [0.0, 5.643, 0.0], [0.0, -0.013541, 8.460577]], "positions": [[1.044748, 1.763244, 8.408936], [3.866248, 1.044715, 0.051641], [1.776752, 4.584744, 8.408936], [4.598252, 3.866215, 0.051641], [0.083104, -0.003385, 2.115144], [2.738396, 2.818115, 2.115144], [1.776752, 1.037945, 4.28193], [4.598252, 1.770014, 4.178648], [1.044748, 3.859445, 4.28193], [3.866248, 4.591514, 4.178648], [5.559896, -0.010156, 6.345433], [2.904604, 2.811344, 6.345433], [-0.0, -0.0, -0.0], [2.8215, 2.8215, 0.0], [0.0, -0.00677, 4.230289], [2.8215, 2.81473, 4.230289], [2.802171, -0.003385, 2.115144], [0.019329, 2.818115, 2.115144], [2.840829, -0.010156, 6.345433], [-0.019329, 2.811344, 6.345433]]}}], "superlattice": {"thicknesses_A": {"KTaO₃": 21.9, "SrZrO₃": 27.5}, "atoms_held": [1, 3, 6, 8, 11, 14, 17, 20, 23, 26, 29, 31, 34, 36, 39, 42, 45, 48, 51, 53, 56, 59, 63, 66, 70, 73, 76, 79, 82, 85, 89, 92, 95, 98, 102, 105, 108, 111, 115, 118], "structure_before_relaxing_A": {"symbols": ["O", "O", "O", "O", "O", "O", "O", "O", "O", "O", "O", "O", "O", "O", "O", "O", "O", "O", "O", "O", "O", "O", "O", "O", "O", "O", "O", "O", "O", "O", "O", "O", "O", "Ta", "Ta", "Ta", "Ta", "Ta", "Ta", "Ta", "Ta", "Ta", "Ta", "Ta", "K", "K", "K", "K", "K", "K", "K", "K", "K", "K", "K", "O", "O", "O", "O", "O", "O", "O", "O", "O", "O", "O", "O", "O", "O", "O", "O", "O", "O", "O", "O", "O", "O", "O", "O", "O", "O", "O", "O", "O", "O", "O", "O", "O", "O", "O", "O", "O", "O", "O", "Zr", "Zr", "Zr", "Zr", "Zr", "Zr", "Zr", "Zr", "Zr", "Zr", "Zr", "Zr", "Zr", "Sr", "Sr", "Sr", "Sr", "Sr", "Sr", "Sr", "Sr", "Sr", "Sr", "Sr", "Sr", "Sr"], "cell": [[5.643, 0.0, 0.0], [0.0, 5.643, 0.0], [0.0, -0.044008, 49.441416]], "positions": [[1.410542, 1.366976, 49.440894], [1.410542, 1.410984, 7.979311], [1.410542, 1.410984, 15.959144], [4.232042, 1.410516, 7.980355], [4.232042, 1.410516, 15.960188], [1.410958, 4.188476, 49.440894], [1.410958, 4.232484, 7.979311], [1.410958, 4.232484, 15.959144], [4.232458, 4.232016, 7.980355], [4.232458, 4.232016, 15.960188], [0.000791, -5.2e-05, 1.994958], [0.000791, -5.2e-05, 9.974791], [0.000791, -5.2e-05, 17.954624], [2.820709, 2.821448, 1.994958], [2.820709, 2.821448, 9.974791], [2.820709, 2.821448, 17.954624], [1.410542, 1.410984, 3.990439], [1.410542, 1.410984, 11.970272], [1.410542, 1.410984, 19.950105], [4.232042, 1.410516, 3.989395], [4.232042, 1.410516, 11.969228], [4.232042, 1.410516, 19.949061], [1.410958, 4.232484, 3.990439], [1.410958, 4.232484, 11.970272], [1.410958, 4.232484, 19.950105], [4.232458, 4.232016, 3.989395], [4.232458, 4.232016, 11.969228], [4.232458, 4.232016, 19.949061], [5.642209, 5.2e-05, 5.984875], [5.642209, 5.2e-05, 13.964708], [2.822291, 2.821552, 5.984875], [2.822291, 2.821552, 13.964708], [2.822291, 2.821552, 21.944541], [-0.0, -0.0, -0.0], [-0.0, -0.0, 7.979833], [-0.0, -0.0, 15.959666], [2.8215, 2.8215, 7.979833], [2.8215, 2.8215, 15.959666], [-0.0, -0.0, 3.989917], [-0.0, -0.0, 11.96975], [-0.0, -0.0, 19.949583], [2.8215, 2.8215, 3.989917], [2.8215, 2.8215, 11.96975], [2.8215, 2.8215, 19.949583], [2.821659, -0.000217, 1.994958], [2.821659, -0.000217, 9.974791], [2.821659, -0.000217, 17.954624], [5.642841, 2.821283, 1.994958], [5.642841, 2.821283, 9.974791], [5.642841, 2.821283, 17.954624], [2.821341, 0.000217, 5.984875], [2.821341, 0.000217, 13.964708], [0.000159, 2.821717, 5.984875], [0.000159, 2.821717, 13.964708], [0.000159, 2.821717, 21.944541], [1.044748, 1.7734, 24.008044], [1.044748, 1.759859, 32.468621], [1.044748, 1.746318, 40.929198], [3.866248, 1.04133, 24.111326], [3.866248, 1.027789, 32.571903], [3.866248, 1.014248, 41.03248], [3.866248, 1.044715, 0.051641], [1.776752, 4.5949, 24.008044], [1.776752, 4.581359, 32.468621], [1.776752, 4.567818, 40.929198], [4.598252, 3.86283, 24.111326], [4.598252, 3.849289, 32.571903], [4.598252, 3.835748, 41.03248], [4.598252, 3.866215, 0.051641], [0.083104, -0.00677, 26.174829], [0.083104, -0.020311, 34.635406], [0.083104, -0.033852, 43.095983], [2.738396, 2.81473, 26.174829], [2.738396, 2.801189, 34.635406], [2.738396, 2.787648, 43.095983], [1.776752, 1.03456, 28.341615], [1.776752, 1.021019, 36.802192], [1.776752, 1.007478, 45.262769], [4.598252, 1.766629, 28.238333], [4.598252, 1.753088, 36.69891], [4.598252, 1.739547, 45.159487], [1.044748, 3.85606, 28.341615], [1.044748, 3.842519, 36.802192], [1.044748, 3.828978, 45.262769], [3.866248, 4.588129, 28.238333], [3.866248, 4.574588, 36.69891], [3.866248, 4.561047, 45.159487], [5.559896, -0.0, 21.944541], [5.559896, -0.013541, 30.405118], [5.559896, -0.027082, 38.865695], [5.559896, -0.040623, 47.326272], [2.904604, 2.807959, 30.405118], [2.904604, 2.794418, 38.865695], [2.904604, 2.780877, 47.326272], [-0.0, -0.003385, 24.059685], [-0.0, -0.016926, 32.520262], [-0.0, -0.030467, 40.980839], [2.8215, 2.818115, 24.059685], [2.8215, 2.804574, 32.520262], [2.8215, 2.791033, 40.980839], [2.8215, 2.8215, -0.0], [-0.0, -0.010155, 28.289974], [-0.0, -0.023696, 36.750551], [-0.0, -0.037237, 45.211128], [2.8215, 2.811345, 28.289974], [2.8215, 2.797804, 36.750551], [2.8215, 2.784263, 45.211128], [2.802171, -0.00677, 26.174829], [2.802171, -0.020311, 34.635406], [2.802171, -0.033852, 43.095983], [0.019329, 2.81473, 26.174829], [0.019329, 2.801189, 34.635406], [0.019329, 2.787648, 43.095983], [2.840829, -0.0, 21.944541], [2.840829, -0.013541, 30.405118], [2.840829, -0.027082, 38.865695], [2.840829, -0.040623, 47.326272], [5.623671, 2.807959, 30.405118], [5.623671, 2.794418, 38.865695], [5.623671, 2.780877, 47.326272]]}, "structure_after_relaxing_A": {"symbols": ["O", "O", "O", "O", "O", "O", "O", "O", "O", "O", "O", "O", "O", "O", "O", "O", "O", "O", "O", "O", "O", "O", "O", "O", "O", "O", "O", "O", "O", "O", "O", "O", "O", "Ta", "Ta", "Ta", "Ta", "Ta", "Ta", "Ta", "Ta", "Ta", "Ta", "Ta", "K", "K", "K", "K", "K", "K", "K", "K", "K", "K", "K", "O", "O", "O", "O", "O", "O", "O", "O", "O", "O", "O", "O", "O", "O", "O", "O", "O", "O", "O", "O", "O", "O", "O", "O", "O", "O", "O", "O", "O", "O", "O", "O", "O", "O", "O", "O", "O", "O", "O", "Zr", "Zr", "Zr", "Zr", "Zr", "Zr", "Zr", "Zr", "Zr", "Zr", "Zr", "Zr", "Zr", "Sr", "Sr", "Sr", "Sr", "Sr", "Sr", "Sr", "Sr", "Sr", "Sr", "Sr", "Sr", "Sr"], "cell": [[5.643, 0.0, 0.0], [0.0, 5.643, 0.0], [0.0, -0.044008, 49.441416]], "positions": [[1.197036, 1.501143, 49.244653], [1.410542, 1.410984, 7.979311], [1.409185, 1.411419, 15.957803], [4.232042, 1.410516, 7.980355], [4.231658, 1.410974, 15.959804], [1.543462, 4.399838, 49.239972], [1.410958, 4.232484, 7.979311], [1.409946, 4.232296, 15.956408], [4.232458, 4.232016, 7.980355], [4.232184, 4.231459, 15.960103], [0.011348, -0.000313, 1.949171], [0.000791, -5.2e-05, 9.974791], [0.001974, -0.001479, 17.949608], [2.812157, 2.821895, 2.03893], [2.820709, 2.821448, 9.974791], [2.815088, 2.822227, 17.949554], [1.409115, 1.40379, 3.992874], [1.410542, 1.410984, 11.970272], [1.442914, 1.375729, 19.979682], [4.239867, 1.409441, 3.985964], [4.232042, 1.410516, 11.969228], [4.22672, 1.408109, 19.952922], [1.403239, 4.234552, 3.992855], [1.410958, 4.232484, 11.970272], [1.412402, 4.236846, 19.970991], [4.234251, 4.240394, 3.985986], [4.232458, 4.232016, 11.969228], [4.193553, 4.268146, 19.96872], [5.641138, 0.000654, 5.979118], [5.642209, 5.2e-05, 13.964708], [2.82331, 2.821846, 5.995965], [2.822291, 2.821552, 13.964708], [2.83187, 2.811947, 21.902982], [-0.005754, 0.001526, -0.03564], [0.0, 0.0, 7.979833], [0.00017, 1.7e-05, 15.956674], [2.8215, 2.8215, 7.979833], [2.821215, 2.821704, 15.956533], [-0.001, 0.003073, 3.995711], [0.0, 0.0, 11.96975], [0.003084, 0.002742, 19.958648], [2.818828, 2.824785, 3.981099], [2.8215, 2.8215, 11.96975], [2.826372, 2.824172, 19.958502], [2.820299, 0.00186, 1.99922], [2.821659, -0.000217, 9.974791], [2.821492, 0.000442, 17.929591], [5.640492, 2.823938, 1.998985], [5.642841, 2.821283, 9.974791], [5.64331, 2.822052, 17.946306], [2.821429, 0.000369, 5.986396], [2.821341, 0.000217, 13.964708], [-0.000757, 2.822175, 5.98639], [0.000159, 2.821717, 13.964708], [0.000967, 2.827184, 22.012104], [1.098159, 1.718193, 24.188634], [1.044748, 1.759859, 32.468621], [1.045666, 1.745236, 40.933545], [3.880727, 1.057951, 24.019331], [3.866248, 1.027789, 32.571903], [3.866101, 1.013768, 41.02814], [4.088374, 1.191306, -0.157219], [1.763038, 4.583253, 23.973729], [1.776752, 4.581359, 32.468621], [1.776168, 4.567891, 40.931957], [4.531441, 3.927959, 24.235437], [4.598252, 3.849289, 32.571903], [4.600018, 3.834963, 41.026363], [4.449328, 4.08949, -0.161309], [0.055092, -0.015087, 26.188244], [0.083104, -0.020311, 34.635406], [0.066838, -0.033712, 43.097475], [2.771508, 2.814586, 26.188261], [2.738396, 2.801189, 34.635406], [2.752507, 2.794532, 43.088799], [1.776786, 1.038255, 28.329794], [1.776752, 1.021019, 36.802192], [1.780135, 1.000572, 45.237699], [4.601272, 1.770551, 28.268518], [4.598252, 1.753088, 36.69891], [4.600124, 1.738268, 45.17042], [1.048582, 3.860794, 28.351396], [1.044748, 3.842519, 36.802192], [1.038218, 3.824688, 45.242587], [3.863128, 4.594989, 28.249584], [3.866248, 4.574588, 36.69891], [3.866207, 4.56268, 45.174909], [5.619026, -0.000444, 21.903017], [5.56693, -0.014859, 30.410737], [5.559896, -0.027082, 38.865695], [5.601524, -0.037565, 47.336571], [2.899161, 2.806186, 30.410736], [2.904604, 2.794418, 38.865695], [2.864983, 2.779327, 47.294705], [0.002904, -0.002084, 24.09178], [0.0, -0.016926, 32.520262], [-0.000625, -0.030923, 40.978125], [2.818615, 2.82017, 24.091759], [2.8215, 2.804574, 32.520262], [2.822629, 2.791169, 40.976272], [2.81879, 2.824051, -0.044879], [-0.000474, -0.007466, 28.298362], [0.0, -0.023696, 36.750551], [0.001425, -0.037495, 45.20774], [2.824542, 2.814824, 28.298352], [2.8215, 2.797804, 36.750551], [2.818935, 2.784053, 45.200156], [2.813525, -0.001789, 26.1488], [2.802171, -0.020311, 34.635406], [2.807464, -0.038159, 43.091575], [0.014266, 2.822528, 26.208826], [0.019329, 2.801189, 34.635406], [0.014526, 2.78349, 43.091083], [2.828578, 0.008523, 21.973586], [2.837951, -0.009401, 30.402509], [2.840829, -0.027082, 38.865695], [2.82657, -0.041473, 47.318948], [5.626932, 2.81191, 30.41146], [5.623671, 2.794418, 38.865695], [5.631028, 2.780388, 47.319429]]}}, "run_times": ["r²SCAN relaxation of a strained layer in the DFT code, 4 runs (20 atoms): 20 to 57 s each on 16 vCPUs (AMD EPYC, Intel Xeon).", "r²SCAN bands and permittivity of a strained layer in the DFT code, 2 runs (20 atoms): 50 to 112 s each on 16 vCPUs (AMD EPYC, Intel Xeon).", "r²SCAN, HSE06, dielectric-dependent hybrid and spin–orbit levels of a strained layer in the DFT code, 2 runs (20 atoms): 105 to 118 s each on 16 vCPUs (AMD EPYC).", "r²SCAN relaxation of the superlattice (120 atoms): 256 s on 16 vCPUs (Intel Xeon)."]}